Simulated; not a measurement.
{"material": "amorphous Al₀.₅Si₀.₅O₀.₇N₀.₇ on GaN", "family": "amorphous insulators on GaN and silicon carbide", "design": {"channel": "GaN", "host": "Al", "guest": "Si", "share": 0.5, "nitrogen": 0.5}, "what": "one periodic stack of amorphous Al₀.₅Si₀.₅O₀.₇N₀.₇ and GaN(0001), with two interfaces", "formula": "Al29Ga120H18N165O43Si29", "method": "Quenched from the melt with the learned potential PET-MAD, and partly relaxed in r²SCAN with the channel's inner planes held. The barriers use this stack's line-up, HSE06 edges for the channel, and dielectric-dependent PBE0 edges for the vibrating glass. The channel is two mirrored halves, whose backs are capped with hydrogen and face each other across a gap.", "check_against_measurements": {"summary": "Barriers for holes were compared with 18 photoemission values from three groups, mostly of simple oxides on GaN. A change of insulator within one group's values was 0.63 eV off, against 1.03 eV for predicting no change, but among the metal oxides alone it was hardly better than predicting no change. Barriers for electrons failed the same check (1.6 eV off, no better than no change), and oxynitrides, the interface's own dipole and the other properties are unchecked.", "properties": {"barrier for holes": {"bar": "missed, with an error in a change of 0.63 eV, where 0.5 was allowed and predicting no change gives 1.03", "least_change_taken_as_resolved": "0.65 eV"}}, "failed": {"barrier for electrons": "an error in a change of 1.63 eV, against a bar of 0.50 and 1.60 for predicting no change"}}, "known_limit": "Against 12 measured cases on GaN and SiC, ten of this method's conduction edges were within about 0.8 eV, as often high as low. MgO's was about 3 eV too low, and that of an oxide of Al and Ti 1.5 eV too high. So a change in the barrier for electrons between insulators was no better than predicting none.", "caveats": ["By our own rule, a cell is partly crystallised if its cations' strongest Bragg peak is over half a perfect crystal's. Glassy ones have 0.15 to 0.4 of it, and some lie between.", "The hybrid's gaps of these glasses can miss those of real films by about 2 eV either way. Silica's is 9.9 eV against a measured 8.9 (Afanas'ev and Stesmans, 2000), and MgO's barriers on GaN are 2.3 eV for holes and 0.1 for electrons, against a measured 1.2 and 2.8 (Supardan and colleagues, 2019)."], "against_photoemission": "This very pair wasn't compared. In the check's Al₂O₃ on GaN, the insulator's conduction edge over the channel's valence edge is 0.13 eV above the median of 3 series of measurements (whose values span 0.8 eV), and the barrier for holes is within 0.1 eV of the median of 2 series of measurements (whose values span 0.8 eV). In the check's Al₀.₆₄Ti₀.₃₆O₁.₆₈ on GaN, the insulator's conduction edge over the channel's valence edge is 1.55 eV above one group's measured value, and the barrier for holes is 0.66 eV above one group's measured value. In the check's SiO₂ on GaN, the barrier for holes is within 0.1 eV of the median of 2 series of measurements (whose values span 1.2 eV). In the check's Si₃N₄ on GaN, the barrier for holes is 0.53 eV above one group's measured value. Nitrogen moves the valence edge, and this design may miss by another amount.", "quench_ps": 13.8, "partly_crystallised": false, "strongest_bragg_peak_of_the_cations": 0.221, "barriers_ev": {"electrons": 2.275, "holes": 0.428}, "r2scan_gap_at_one_k_point_ev": 0.451, "largest_force_left_ev_angstrom": 0.041, "structure_from_learned_potential": {"lattice_angstrom": [[9.567, 5.524, 0.0], [-9.567, 5.524, 0.0], [0.0, 0.0, 48.048]], "sites_fractional": [["Ga", 0.0001, 0.4967, 0.5864], ["Ga", 0.1544, 0.8285, 0.5865], ["Ga", 0.0003, 0.005, 0.5833], ["Ga", 0.1661, 0.3381, 0.5838], ["Ga", 0.3328, 0.676, 0.5864], ["Ga", 0.3357, 0.1696, 0.5867], ["Ga", 0.4964, 0.4998, 0.5755], ["Ga", 0.6673, 0.8349, 0.5861], ["Ga", 0.4899, 0.9962, 0.5838], ["Ga", 0.6658, 0.3344, 0.5815], ["Ga", 0.8339, 0.6642, 0.5807], ["Ga", 0.8285, 0.1628, 0.5837], ["N", 0.1613, 0.6651, 0.5711], ["N", 0.3204, 0.0002, 0.5704], ["N", 0.1697, 0.1718, 0.5721], ["N", 0.3315, 0.5061, 0.5709], ["N", 0.5021, 0.8332, 0.571], ["N", 0.4954, 0.332, 0.5693], ["N", 0.6648, 0.6663, 0.5703], ["N", 0.8324, 0.9985, 0.5699], ["N", 0.6615, 0.164, 0.5708], ["N", 0.8368, 0.4974, 0.5699], ["N", 0.9968, 0.8375, 0.5705], ["N", 0.9975, 0.331, 0.571], ["Ga", 0.1656, 0.6667, 0.5308], ["Ga", 0.3308, 0.9997, 0.5304], ["Ga", 0.1679, 0.1672, 0.5306], ["Ga", 0.3307, 0.5015, 0.5292], ["Ga", 0.5002, 0.833, 0.5306], ["Ga", 0.4986, 0.3305, 0.5286], ["Ga", 0.6682, 0.6693, 0.5289], ["Ga", 0.8332, 0.9996, 0.5298], ["Ga", 0.6658, 0.1649, 0.53], ["Ga", 0.8351, 0.4993, 0.5295], ["Ga", 0.002, 0.8353, 0.5298], ["Ga", 0.9991, 0.3332, 0.5302], ["N", 0.0, 0.5, 0.5166], ["N", 0.1667, 0.8333, 0.5166], ["N", 0.0, 0.0, 0.5166], ["N", 0.1667, 0.3333, 0.5166], ["N", 0.3333, 0.6667, 0.5166], ["N", 0.3333, 0.1667, 0.5166], ["N", 0.5, 0.5, 0.5166], ["N", 0.6667, 0.8333, 0.5166], ["N", 0.5, 0.0, 0.5166], ["N", 0.6667, 0.3333, 0.5166], ["N", 0.8333, 0.6667, 0.5166], ["N", 0.8333, 0.1667, 0.5166], ["Ga", 0.0, 0.5, 0.4758], ["Ga", 0.1667, 0.8333, 0.4758], ["Ga", 0.0, 0.0, 0.4758], ["Ga", 0.1667, 0.3333, 0.4758], ["Ga", 0.3333, 0.6667, 0.4758], ["Ga", 0.3333, 0.1667, 0.4758], ["Ga", 0.5, 0.5, 0.4758], ["Ga", 0.6667, 0.8333, 0.4758], ["Ga", 0.5, 0.0, 0.4758], ["Ga", 0.6667, 0.3333, 0.4758], ["Ga", 0.8333, 0.6667, 0.4758], ["Ga", 0.8333, 0.1667, 0.4758], ["N", 0.1667, 0.6667, 0.4625], ["N", 0.3333, 1.0, 0.4625], ["N", 0.1667, 0.1667, 0.4625], ["N", 0.3333, 0.5, 0.4625], ["N", 0.5, 0.8333, 0.4625], ["N", 0.5, 0.3333, 0.4625], ["N", 0.6667, 0.6667, 0.4625], ["N", 0.8333, 1.0, 0.4625], ["N", 0.6667, 0.1667, 0.4625], ["N", 0.8333, 0.5, 0.4625], ["N", 0.0, 0.8333, 0.4625], ["N", 1.0, 0.3333, 0.4625], ["Ga", 0.1667, 0.6667, 0.4218], ["Ga", 0.3333, 1.0, 0.4218], ["Ga", 0.1667, 0.1667, 0.4218], ["Ga", 0.3333, 0.5, 0.4218], ["Ga", 0.5, 0.8333, 0.4218], ["Ga", 0.5, 0.3333, 0.4218], ["Ga", 0.6667, 0.6667, 0.4218], ["Ga", 0.8333, 1.0, 0.4218], ["Ga", 0.6667, 0.1667, 0.4218], ["Ga", 0.8333, 0.5, 0.4218], ["Ga", 0.0, 0.8333, 0.4218], ["Ga", 1.0, 0.3333, 0.4218], ["N", 0.0, 0.5, 0.4085], ["N", 0.1667, 0.8333, 0.4085], ["N", 0.0, 0.0, 0.4085], ["N", 0.1667, 0.3333, 0.4085], ["N", 0.3333, 0.6667, 0.4085], ["N", 0.3333, 0.1667, 0.4085], ["N", 0.5, 0.5, 0.4085], ["N", 0.6667, 0.8333, 0.4085], ["N", 0.5, 0.0, 0.4085], ["N", 0.6667, 0.3333, 0.4085], ["N", 0.8333, 0.6667, 0.4085], ["N", 0.8333, 0.1667, 0.4085], ["Ga", 0.0, 0.5, 0.3677], ["Ga", 0.1667, 0.8333, 0.3677], ["Ga", 0.0, 0.0, 0.3677], ["Ga", 0.1667, 0.3333, 0.3677], ["Ga", 0.3333, 0.6667, 0.3677], ["Ga", 0.3333, 0.1667, 0.3677], ["Ga", 0.5, 0.5, 0.3677], ["Ga", 0.6667, 0.8333, 0.3677], ["Ga", 0.5, 0.0, 0.3677], ["Ga", 0.6667, 0.3333, 0.3677], ["Ga", 0.8333, 0.6667, 0.3677], ["Ga", 0.8333, 0.1667, 0.3677], ["N", 0.1667, 0.6667, 0.3544], ["N", 0.3333, 1.0, 0.3544], ["N", 0.1667, 0.1667, 0.3544], ["N", 0.3333, 0.5, 0.3544], ["N", 0.5, 0.8333, 0.3544], ["N", 0.5, 0.3333, 0.3544], ["N", 0.6667, 0.6667, 0.3544], ["N", 0.8333, 1.0, 0.3544], ["N", 0.6667, 0.1667, 0.3544], ["N", 0.8333, 0.5, 0.3544], ["N", 0.0, 0.8333, 0.3544], ["N", 1.0, 0.3333, 0.3544], ["H", 0.3333, 1.0, 0.3332], ["H", 0.1667, 0.1667, 0.3332], ["H", 0.3333, 0.5, 0.3332], ["H", 0.5, 0.8333, 0.3332], ["H", 0.6667, 0.6667, 0.3332], ["H", 0.6667, 0.1667, 0.3332], ["H", 0.8333, 0.5, 0.3332], ["H", 0.0, 0.8333, 0.3332], ["H", 1.0, 0.3333, 0.3332], ["Ga", 0.0101, 0.5064, 0.0013], ["Ga", 0.1736, 0.8391, 0.9971], ["Ga", 0.9988, 0.995, 0.0006], ["Ga", 0.171, 0.3321, 0.0046], ["Ga", 0.3327, 0.6612, 0.0012], ["Ga", 0.3469, 0.1804, 0.9979], ["Ga", 0.5083, 0.5054, 0.999], ["Ga", 0.6761, 0.8368, 0.0011], ["Ga", 0.5038, 1.0, 0.0069], ["Ga", 0.6728, 0.3343, 0.0007], ["Ga", 0.8386, 0.667, 0.9985], ["Ga", 0.8387, 0.1656, 0.999], ["N", 0.1748, 0.6754, 0.0134], ["N", 0.3401, 0.008, 0.0119], ["N", 0.1722, 0.1617, 0.0133], ["N", 0.339, 0.5005, 0.0145], ["N", 0.5029, 0.831, 0.0125], ["N", 0.5088, 0.3395, 0.0134], ["N", 0.6735, 0.6705, 0.0134], ["N", 0.8373, 0.0015, 0.0144], ["N", 0.672, 0.1657, 0.0134], ["N", 0.8386, 0.4995, 0.0135], ["N", 0.0066, 0.8339, 0.0134], ["N", 0.0019, 0.3343, 0.0144], ["Ga", 0.1672, 0.6683, 0.0541], ["Ga", 0.3315, 0.0008, 0.054], ["Ga", 0.1672, 0.1646, 0.0542], ["Ga", 0.3349, 0.5002, 0.0548], ["Ga", 0.5005, 0.8314, 0.0549], ["Ga", 0.5007, 0.3342, 0.0539], ["Ga", 0.668, 0.6665, 0.0539], ["Ga", 0.8344, 0.0006, 0.0546], ["Ga", 0.6694, 0.1687, 0.0548], ["Ga", 0.8341, 0.5007, 0.054], ["Ga", 0.0004, 0.8328, 0.0536], ["Ga", 0.9993, 0.3334, 0.0546], ["N", 0.0, 0.5, 0.0674], ["N", 0.1667, 0.8333, 0.0674], ["N", 0.0, 0.0, 0.0674], ["N", 0.1667, 0.3333, 0.0674], ["N", 0.3333, 0.6667, 0.0674], ["N", 0.3333, 0.1667, 0.0674], ["N", 0.5, 0.5, 0.0674], ["N", 0.6667, 0.8333, 0.0674], ["N", 0.5, 0.0, 0.0674], ["N", 0.6667, 0.3333, 0.0674], ["N", 0.8333, 0.6667, 0.0674], ["N", 0.8333, 0.1667, 0.0674], ["Ga", 0.0, 0.5, 0.1081], ["Ga", 0.1667, 0.8333, 0.1081], ["Ga", 0.0, 0.0, 0.1081], ["Ga", 0.1667, 0.3333, 0.1081], ["Ga", 0.3333, 0.6667, 0.1081], ["Ga", 0.3333, 0.1667, 0.1081], ["Ga", 0.5, 0.5, 0.1081], ["Ga", 0.6667, 0.8333, 0.1081], ["Ga", 0.5, 0.0, 0.1081], ["Ga", 0.6667, 0.3333, 0.1081], ["Ga", 0.8333, 0.6667, 0.1081], ["Ga", 0.8333, 0.1667, 0.1081], ["N", 0.1667, 0.6667, 0.1214], ["N", 0.3333, 1.0, 0.1214], ["N", 0.1667, 0.1667, 0.1214], ["N", 0.3333, 0.5, 0.1214], ["N", 0.5, 0.8333, 0.1214], ["N", 0.5, 0.3333, 0.1214], ["N", 0.6667, 0.6667, 0.1214], ["N", 0.8333, 1.0, 0.1214], ["N", 0.6667, 0.1667, 0.1214], ["N", 0.8333, 0.5, 0.1214], ["N", 0.0, 0.8333, 0.1214], ["N", 1.0, 0.3333, 0.1214], ["Ga", 0.1667, 0.6667, 0.1622], ["Ga", 0.3333, 1.0, 0.1622], ["Ga", 0.1667, 0.1667, 0.1622], ["Ga", 0.3333, 0.5, 0.1622], ["Ga", 0.5, 0.8333, 0.1622], ["Ga", 0.5, 0.3333, 0.1622], ["Ga", 0.6667, 0.6667, 0.1622], ["Ga", 0.8333, 1.0, 0.1622], ["Ga", 0.6667, 0.1667, 0.1622], ["Ga", 0.8333, 0.5, 0.1622], ["Ga", 0.0, 0.8333, 0.1622], ["Ga", 1.0, 0.3333, 0.1622], ["N", 0.0, 0.5, 0.1755], ["N", 0.1667, 0.8333, 0.1755], ["N", 0.0, 0.0, 0.1755], ["N", 0.1667, 0.3333, 0.1755], ["N", 0.3333, 0.6667, 0.1755], ["N", 0.3333, 0.1667, 0.1755], ["N", 0.5, 0.5, 0.1755], ["N", 0.6667, 0.8333, 0.1755], ["N", 0.5, 0.0, 0.1755], ["N", 0.6667, 0.3333, 0.1755], ["N", 0.8333, 0.6667, 0.1755], ["N", 0.8333, 0.1667, 0.1755], ["Ga", 0.0, 0.5, 0.2162], ["Ga", 0.1667, 0.8333, 0.2162], ["Ga", 0.0, 0.0, 0.2162], ["Ga", 0.1667, 0.3333, 0.2162], ["Ga", 0.3333, 0.6667, 0.2162], ["Ga", 0.3333, 0.1667, 0.2162], ["Ga", 0.5, 0.5, 0.2162], ["Ga", 0.6667, 0.8333, 0.2162], ["Ga", 0.5, 0.0, 0.2162], ["Ga", 0.6667, 0.3333, 0.2162], ["Ga", 0.8333, 0.6667, 0.2162], ["Ga", 0.8333, 0.1667, 0.2162], ["N", 0.1667, 0.6667, 0.2295], ["N", 0.3333, 1.0, 0.2295], ["N", 0.1667, 0.1667, 0.2295], ["N", 0.3333, 0.5, 0.2295], ["N", 0.5, 0.8333, 0.2295], ["N", 0.5, 0.3333, 0.2295], ["N", 0.6667, 0.6667, 0.2295], ["N", 0.8333, 1.0, 0.2295], ["N", 0.6667, 0.1667, 0.2295], ["N", 0.8333, 0.5, 0.2295], ["N", 0.0, 0.8333, 0.2295], ["N", 1.0, 0.3333, 0.2295], ["H", 0.3333, 1.0, 0.2508], ["H", 0.1667, 0.1667, 0.2508], ["H", 0.3333, 0.5, 0.2508], ["H", 0.5, 0.8333, 0.2508], ["H", 0.6667, 0.6667, 0.2508], ["H", 0.6667, 0.1667, 0.2508], ["H", 0.8333, 0.5, 0.2508], ["H", 0.0, 0.8333, 0.2508], ["H", 1.0, 0.3333, 0.2508], ["N", 0.3024, 0.7083, 0.7129], ["Al", 0.7268, 0.6919, 0.6401], ["O", 0.1075, 0.8243, 0.7996], ["Al", 0.0107, 0.3231, 0.9524], ["N", 0.1947, 0.2037, 0.7369], ["N", 0.8195, 0.9949, 0.9105], ["Si", 0.8307, 0.0012, 0.9458], ["Al", 0.7141, 0.9576, 0.6944], ["O", 0.282, 0.5658, 0.8673], ["N", 0.132, 0.2227, 0.6757], ["O", 0.6496, 0.1979, 0.9091], ["N", 0.7694, 0.2831, 0.8196], ["N", 0.9417, 0.9341, 0.7644], ["Si", 0.1116, 0.9118, 0.8731], ["N", 0.6774, 0.3377, 0.708], ["N", 0.4232, 0.9633, 0.6193], ["N", 0.3338, 0.5355, 0.6735], ["O", 0.7097, 0.4072, 0.8644], ["O", 0.6447, 0.3512, 0.6181], ["Al", 0.4093, 0.0717, 0.645], ["Si", 0.1984, 0.3481, 0.9057], ["Si", 0.4497, 0.3922, 0.9394], ["O", 0.6945, 0.8556, 0.7956], ["N", 0.176, 0.8656, 0.9583], ["Si", 0.945, 0.4346, 0.6562], ["O", 0.3133, 0.9345, 0.7206], ["O", 0.8962, 0.5806, 0.8109], ["O", 0.3597, 0.3082, 0.7846], ["N", 0.8623, 0.6604, 0.9605], ["N", 0.5471, 0.2209, 0.6654], ["Si", 0.8751, 0.922, 0.8479], ["O", 0.9389, 0.1524, 0.72], ["Al", 0.0658, 0.8751, 0.7665], ["Al", 0.9554, 0.9986, 0.7292], ["N", 0.8547, 0.1557, 0.9598], ["N", 0.3537, 0.2068, 0.6296], ["Si", 0.3221, 0.1953, 0.7584], ["O", 0.3317, 0.6462, 0.9616], ["O", 0.1041, 0.503, 0.6718], ["N", 0.2423, 0.7198, 0.917], ["O", 0.0395, 0.9215, 0.7112], ["O", 0.316, 0.3838, 0.8357], ["N", 0.8518, 0.2779, 0.6734], ["Al", 0.6842, 0.8554, 0.7587], ["N", 0.5109, 0.9018, 0.8834], ["N", 0.4875, 0.267, 0.8291], ["Si", 0.1978, 0.4152, 0.8507], ["Si", 0.6808, 0.2097, 0.684], ["Al", 0.5243, 0.2024, 0.9382], ["Si", 0.2278, 0.5462, 0.6984], ["Al", 0.999, 0.8272, 0.9488], ["N", 0.4693, 0.2212, 0.7419], ["Si", 0.3999, 0.0968, 0.8417], ["O", 0.1462, 0.4276, 0.7226], ["N", 0.7167, 0.8381, 0.6243], ["Al", 0.9915, 0.1058, 0.892], ["O", 0.8357, 0.6539, 0.6183], ["Al", 0.7515, 0.5051, 0.687], ["O", 0.1986, 0.3583, 0.6229], ["Al", 0.2245, 0.5113, 0.6425], ["Al", 0.1794, 0.2045, 0.6396], ["O", 0.1417, 0.4376, 0.9247], ["O", 0.0557, 0.7734, 0.853], ["Al", 0.9264, 0.2486, 0.8164], ["N", 0.0278, 0.4987, 0.9613], ["N", 0.9839, 0.9861, 0.959], ["Si", 0.1864, 0.5932, 0.9413], ["Si", 0.5346, 0.3362, 0.6411], ["N", 0.4163, 0.3737, 0.6999], ["Al", 0.8525, 0.4985, 0.9496], ["Si", 0.9787, 0.7379, 0.8222], ["O", 0.1481, 0.2987, 0.9668], ["O", 0.6826, 0.3269, 0.962], ["O", 0.3573, 0.4057, 0.914], ["N", 0.6803, 0.4566, 0.7687], ["Al", 0.9626, 0.2021, 0.6834], ["N", 0.0692, 0.7422, 0.7427], ["Si", 0.2458, 0.24, 0.7012], ["Al", 0.4141, 0.8928, 0.6962], ["Si", 0.8422, 0.0017, 0.6338], ["N", 0.9511, 0.2084, 0.7777], ["O", 0.8609, 0.4825, 0.9148], ["Si", 0.6086, 0.5525, 0.7749], ["Si", 0.7962, 0.1691, 0.7633], ["O", 0.8789, 0.7772, 0.6609], ["Al", 0.707, 0.3792, 0.8994], ["N", 0.0057, 0.9787, 0.8707], ["O", 0.2903, 0.1189, 0.6923], ["Si", 0.525, 0.0491, 0.8951], ["N", 0.8046, 0.6416, 0.7137], ["Al", 0.6693, 0.7316, 0.823], ["O", 0.6812, 0.8558, 0.9608], ["Al", 0.0767, 0.2782, 0.7444], ["Si", 0.9611, 0.7049, 0.6452], ["Si", 0.2884, 0.8171, 0.6349], ["O", 0.1178, 0.1861, 0.9197], ["O", 0.0132, 0.0522, 0.6244], ["N", 0.4089, 0.0251, 0.9215], ["N", 0.6047, 0.0338, 0.6944], ["Si", 0.4294, 0.3766, 0.8158], ["O", 0.2446, 0.0311, 0.7711], ["Si", 0.2511, 0.8748, 0.9269], ["Al", 0.1621, 0.1541, 0.9529], ["N", 0.3603, 0.2234, 0.957], ["Al", 0.5228, 0.6891, 0.9462], ["O", 0.0701, 0.7504, 0.6865], ["N", 0.6091, 0.6623, 0.7516], ["O", 0.6787, 0.0138, 0.7576], ["O", 0.9058, 0.0712, 0.8278], ["Al", 0.4751, 0.2444, 0.7027], ["N", 0.1175, 0.7847, 0.6266], ["O", 0.8185, 0.1228, 0.621], ["N", 0.5842, 0.5044, 0.6549], ["N", 0.1115, 0.2908, 0.8761], ["N", 0.3184, 0.9101, 0.6667], ["N", 0.7732, 0.3024, 0.7596], ["O", 0.5872, 0.6669, 0.6935], ["Al", 0.3721, 0.7119, 0.8907], ["O", 0.3167, 0.8113, 0.7676], ["N", 0.5123, 0.5303, 0.9605], ["N", 0.8818, 0.8214, 0.8208], ["N", 0.761, 0.8787, 0.7216], ["N", 0.7065, 0.8236, 0.8566], ["Si", 0.6517, 0.2885, 0.8414], ["N", 0.5176, 0.7089, 0.91], ["O", 0.3877, 0.9861, 0.8192], ["O", 0.5566, 0.361, 0.9198], ["Al", 0.8864, 0.97, 0.7965], ["Al", 0.6558, 0.8614, 0.8904], ["N", 0.561, 0.5507, 0.8084], ["O", 0.1233, 0.8821, 0.9068], ["Al", 0.2913, 0.9155, 0.7905], ["Si", 0.4699, 0.5147, 0.6798], ["O", 0.0814, 0.3899, 0.8276], ["Si", 0.9799, 0.7459, 0.7137], ["O", 0.0028, 0.4457, 0.6243], ["O", 0.8455, 0.0237, 0.6686], ["Al", 0.2006, 0.9327, 0.692], ["Si", 0.6937, 0.7018, 0.7197], ["O", 0.2684, 0.0334, 0.8626], ["N", 0.3041, 0.6766, 0.625], ["Si", 0.2405, 0.7795, 0.7374], ["Al", 0.7993, 0.4224, 0.792], ["O", 0.539, 0.1321, 0.8619], ["Si", 0.6467, 0.3276, 0.7446], ["N", 0.8796, 0.5384, 0.6607]]}, "structure_after_r2scan": {"lattice_angstrom": [[9.567, 5.524, 0.0], [-9.567, 5.524, 0.0], [0.0, 0.0, 48.048]], "sites_fractional": [["Ga", 0.998, 0.497, 0.5865], ["Ga", 0.1515, 0.8282, 0.5869], ["Ga", 0.9966, 0.0048, 0.5839], ["Ga", 0.1641, 0.3379, 0.5837], ["Ga", 0.3302, 0.676, 0.5865], ["Ga", 0.3329, 0.169, 0.5866], ["Ga", 0.4952, 0.4998, 0.5761], ["Ga", 0.6656, 0.8356, 0.5859], ["Ga", 0.4875, 0.996, 0.584], ["Ga", 0.6634, 0.3349, 0.5817], ["Ga", 0.8324, 0.6648, 0.5816], ["Ga", 0.8267, 0.1633, 0.5839], ["N", 0.1589, 0.6655, 0.5711], ["N", 0.3182, 0.9998, 0.5703], ["N", 0.1669, 0.171, 0.572], ["N", 0.3301, 0.5061, 0.5709], ["N", 0.4997, 0.8335, 0.5709], ["N", 0.493, 0.3315, 0.5691], ["N", 0.6637, 0.6665, 0.5703], ["N", 0.8308, 0.9996, 0.5697], ["N", 0.6598, 0.1647, 0.571], ["N", 0.8349, 0.4981, 0.5702], ["N", 0.9948, 0.838, 0.5707], ["N", 0.9956, 0.3315, 0.5711], ["Ga", 0.1651, 0.6668, 0.5309], ["Ga", 0.3303, 0.9996, 0.5306], ["Ga", 0.1675, 0.1668, 0.5307], ["Ga", 0.3307, 0.5016, 0.5295], ["Ga", 0.5, 0.8332, 0.5307], ["Ga", 0.4983, 0.3306, 0.5287], ["Ga", 0.6682, 0.6692, 0.5292], ["Ga", 0.8332, 0.9998, 0.5299], ["Ga", 0.6655, 0.1651, 0.5303], ["Ga", 0.8352, 0.4997, 0.5299], ["Ga", 0.0017, 0.8354, 0.5302], ["Ga", 0.9988, 0.3334, 0.5304], ["N", 0.0, 0.5, 0.5166], ["N", 0.1667, 0.8333, 0.5166], ["N", 0.0, 0.0, 0.5166], ["N", 0.1667, 0.3333, 0.5166], ["N", 0.3333, 0.6667, 0.5166], ["N", 0.3333, 0.1667, 0.5166], ["N", 0.5, 0.5, 0.5166], ["N", 0.6667, 0.8333, 0.5166], ["N", 0.5, 0.0, 0.5166], ["N", 0.6667, 0.3333, 0.5166], ["N", 0.8333, 0.6667, 0.5166], ["N", 0.8333, 0.1667, 0.5166], ["Ga", 0.0, 0.5, 0.4758], ["Ga", 0.1667, 0.8333, 0.4758], ["Ga", 0.0, 0.0, 0.4758], ["Ga", 0.1667, 0.3333, 0.4758], ["Ga", 0.3333, 0.6667, 0.4758], ["Ga", 0.3333, 0.1667, 0.4758], ["Ga", 0.5, 0.5, 0.4758], ["Ga", 0.6667, 0.8333, 0.4758], ["Ga", 0.5, 0.0, 0.4758], ["Ga", 0.6667, 0.3333, 0.4758], ["Ga", 0.8333, 0.6667, 0.4758], ["Ga", 0.8333, 0.1667, 0.4758], ["N", 0.1667, 0.6667, 0.4625], ["N", 0.3333, 1.0, 0.4625], ["N", 0.1667, 0.1667, 0.4625], ["N", 0.3333, 0.5, 0.4625], ["N", 0.5, 0.8333, 0.4625], ["N", 0.5, 0.3333, 0.4625], ["N", 0.6667, 0.6667, 0.4625], ["N", 0.8333, 1.0, 0.4625], ["N", 0.6667, 0.1667, 0.4625], ["N", 0.8333, 0.5, 0.4625], ["N", 0.0, 0.8333, 0.4625], ["N", 1.0, 0.3333, 0.4625], ["Ga", 0.1667, 0.6667, 0.4218], ["Ga", 0.3333, 1.0, 0.4218], ["Ga", 0.1667, 0.1667, 0.4218], ["Ga", 0.3333, 0.5, 0.4218], ["Ga", 0.5, 0.8333, 0.4218], ["Ga", 0.5, 0.3333, 0.4218], ["Ga", 0.6667, 0.6667, 0.4218], ["Ga", 0.8333, 1.0, 0.4218], ["Ga", 0.6667, 0.1667, 0.4218], ["Ga", 0.8333, 0.5, 0.4218], ["Ga", 0.0, 0.8333, 0.4218], ["Ga", 1.0, 0.3333, 0.4218], ["N", 0.0, 0.5, 0.4085], ["N", 0.1667, 0.8333, 0.4085], ["N", 0.0, 0.0, 0.4085], ["N", 0.1667, 0.3333, 0.4085], ["N", 0.3333, 0.6667, 0.4085], ["N", 0.3333, 0.1667, 0.4085], ["N", 0.5, 0.5, 0.4085], ["N", 0.6667, 0.8333, 0.4085], ["N", 0.5, 0.0, 0.4085], ["N", 0.6667, 0.3333, 0.4085], ["N", 0.8333, 0.6667, 0.4085], ["N", 0.8333, 0.1667, 0.4085], ["Ga", 0.0, 0.5, 0.3677], ["Ga", 0.1667, 0.8333, 0.3677], ["Ga", 0.0, 0.0, 0.3677], ["Ga", 0.1667, 0.3333, 0.3677], ["Ga", 0.3333, 0.6667, 0.3677], ["Ga", 0.3333, 0.1667, 0.3677], ["Ga", 0.5, 0.5, 0.3677], ["Ga", 0.6667, 0.8333, 0.3677], ["Ga", 0.5, 0.0, 0.3677], ["Ga", 0.6667, 0.3333, 0.3677], ["Ga", 0.8333, 0.6667, 0.3677], ["Ga", 0.8333, 0.1667, 0.3677], ["N", 0.1667, 0.6667, 0.3544], ["N", 0.3333, 1.0, 0.3544], ["N", 0.1667, 0.1667, 0.3544], ["N", 0.3333, 0.5, 0.3544], ["N", 0.5, 0.8333, 0.3544], ["N", 0.5, 0.3333, 0.3544], ["N", 0.6667, 0.6667, 0.3544], ["N", 0.8333, 1.0, 0.3544], ["N", 0.6667, 0.1667, 0.3544], ["N", 0.8333, 0.5, 0.3544], ["N", 0.0, 0.8333, 0.3544], ["N", 1.0, 0.3333, 0.3544], ["H", 0.3333, 1.0, 0.3332], ["H", 0.1667, 0.1667, 0.3332], ["H", 0.3333, 0.5, 0.3332], ["H", 0.5, 0.8333, 0.3332], ["H", 0.6667, 0.6667, 0.3332], ["H", 0.6667, 0.1667, 0.3332], ["H", 0.8333, 0.5, 0.3332], ["H", 0.0, 0.8333, 0.3332], ["H", 1.0, 0.3333, 0.3332], ["Ga", 0.0082, 0.5042, 0.0006], ["Ga", 0.1723, 0.8374, 0.9968], ["Ga", 0.9975, 0.9922, 0.9998], ["Ga", 0.17, 0.3305, 0.0041], ["Ga", 0.3303, 0.6586, 0.0005], ["Ga", 0.3456, 0.1787, 0.9973], ["Ga", 0.5069, 0.503, 0.9985], ["Ga", 0.6748, 0.8346, 0.0006], ["Ga", 0.5029, 0.9984, 0.0065], ["Ga", 0.671, 0.3324, 0.9999], ["Ga", 0.8383, 0.6656, 0.9974], ["Ga", 0.8377, 0.1631, 0.9988], ["N", 0.1729, 0.673, 0.0133], ["N", 0.3391, 0.0065, 0.012], ["N", 0.1708, 0.1599, 0.0132], ["N", 0.338, 0.4987, 0.0144], ["N", 0.5016, 0.829, 0.0123], ["N", 0.5076, 0.3374, 0.0133], ["N", 0.6727, 0.6687, 0.0131], ["N", 0.8364, 0.9991, 0.0142], ["N", 0.6714, 0.1646, 0.0133], ["N", 0.8371, 0.4978, 0.0132], ["N", 0.0053, 0.8319, 0.0132], ["N", 0.0011, 0.3328, 0.0143], ["Ga", 0.1669, 0.668, 0.0538], ["Ga", 0.3313, 0.0008, 0.0537], ["Ga", 0.1669, 0.1642, 0.0539], ["Ga", 0.3347, 0.5, 0.0545], ["Ga", 0.5002, 0.8309, 0.0545], ["Ga", 0.5006, 0.3341, 0.0536], ["Ga", 0.6681, 0.6663, 0.0535], ["Ga", 0.8344, 0.0003, 0.0543], ["Ga", 0.6693, 0.1687, 0.0545], ["Ga", 0.8339, 0.5006, 0.0535], ["Ga", 0.0001, 0.8325, 0.0533], ["Ga", 0.9994, 0.3335, 0.0543], ["N", 0.0, 0.5, 0.0674], ["N", 0.1667, 0.8333, 0.0674], ["N", 0.0, 0.0, 0.0674], ["N", 0.1667, 0.3333, 0.0674], ["N", 0.3333, 0.6667, 0.0674], ["N", 0.3333, 0.1667, 0.0674], ["N", 0.5, 0.5, 0.0674], ["N", 0.6667, 0.8333, 0.0674], ["N", 0.5, 0.0, 0.0674], ["N", 0.6667, 0.3333, 0.0674], ["N", 0.8333, 0.6667, 0.0674], ["N", 0.8333, 0.1667, 0.0674], ["Ga", 0.0, 0.5, 0.1081], ["Ga", 0.1667, 0.8333, 0.1081], ["Ga", 0.0, 0.0, 0.1081], ["Ga", 0.1667, 0.3333, 0.1081], ["Ga", 0.3333, 0.6667, 0.1081], ["Ga", 0.3333, 0.1667, 0.1081], ["Ga", 0.5, 0.5, 0.1081], ["Ga", 0.6667, 0.8333, 0.1081], ["Ga", 0.5, 0.0, 0.1081], ["Ga", 0.6667, 0.3333, 0.1081], ["Ga", 0.8333, 0.6667, 0.1081], ["Ga", 0.8333, 0.1667, 0.1081], ["N", 0.1667, 0.6667, 0.1214], ["N", 0.3333, 1.0, 0.1214], ["N", 0.1667, 0.1667, 0.1214], ["N", 0.3333, 0.5, 0.1214], ["N", 0.5, 0.8333, 0.1214], ["N", 0.5, 0.3333, 0.1214], ["N", 0.6667, 0.6667, 0.1214], ["N", 0.8333, 1.0, 0.1214], ["N", 0.6667, 0.1667, 0.1214], ["N", 0.8333, 0.5, 0.1214], ["N", 0.0, 0.8333, 0.1214], ["N", 1.0, 0.3333, 0.1214], ["Ga", 0.1667, 0.6667, 0.1622], ["Ga", 0.3333, 1.0, 0.1622], ["Ga", 0.1667, 0.1667, 0.1622], ["Ga", 0.3333, 0.5, 0.1622], ["Ga", 0.5, 0.8333, 0.1622], ["Ga", 0.5, 0.3333, 0.1622], ["Ga", 0.6667, 0.6667, 0.1622], ["Ga", 0.8333, 1.0, 0.1622], ["Ga", 0.6667, 0.1667, 0.1622], ["Ga", 0.8333, 0.5, 0.1622], ["Ga", 0.0, 0.8333, 0.1622], ["Ga", 1.0, 0.3333, 0.1622], ["N", 0.0, 0.5, 0.1755], ["N", 0.1667, 0.8333, 0.1755], ["N", 0.0, 0.0, 0.1755], ["N", 0.1667, 0.3333, 0.1755], ["N", 0.3333, 0.6667, 0.1755], ["N", 0.3333, 0.1667, 0.1755], ["N", 0.5, 0.5, 0.1755], ["N", 0.6667, 0.8333, 0.1755], ["N", 0.5, 0.0, 0.1755], ["N", 0.6667, 0.3333, 0.1755], ["N", 0.8333, 0.6667, 0.1755], ["N", 0.8333, 0.1667, 0.1755], ["Ga", 0.0, 0.5, 0.2162], ["Ga", 0.1667, 0.8333, 0.2162], ["Ga", 0.0, 0.0, 0.2162], ["Ga", 0.1667, 0.3333, 0.2162], ["Ga", 0.3333, 0.6667, 0.2162], ["Ga", 0.3333, 0.1667, 0.2162], ["Ga", 0.5, 0.5, 0.2162], ["Ga", 0.6667, 0.8333, 0.2162], ["Ga", 0.5, 0.0, 0.2162], ["Ga", 0.6667, 0.3333, 0.2162], ["Ga", 0.8333, 0.6667, 0.2162], ["Ga", 0.8333, 0.1667, 0.2162], ["N", 0.1667, 0.6667, 0.2295], ["N", 0.3333, 1.0, 0.2295], ["N", 0.1667, 0.1667, 0.2295], ["N", 0.3333, 0.5, 0.2295], ["N", 0.5, 0.8333, 0.2295], ["N", 0.5, 0.3333, 0.2295], ["N", 0.6667, 0.6667, 0.2295], ["N", 0.8333, 1.0, 0.2295], ["N", 0.6667, 0.1667, 0.2295], ["N", 0.8333, 0.5, 0.2295], ["N", 0.0, 0.8333, 0.2295], ["N", 1.0, 0.3333, 0.2295], ["H", 0.3333, 1.0, 0.2508], ["H", 0.1667, 0.1667, 0.2508], ["H", 0.3333, 0.5, 0.2508], ["H", 0.5, 0.8333, 0.2508], ["H", 0.6667, 0.6667, 0.2508], ["H", 0.6667, 0.1667, 0.2508], ["H", 0.8333, 0.5, 0.2508], ["H", 0.0, 0.8333, 0.2508], ["H", 1.0, 0.3333, 0.2508], ["N", 0.2967, 0.7073, 0.7125], ["Al", 0.7229, 0.6958, 0.6402], ["O", 0.0986, 0.8167, 0.7991], ["Al", 0.008, 0.3186, 0.9517], ["N", 0.1772, 0.1971, 0.7362], ["N", 0.8135, 0.9908, 0.9103], ["Si", 0.829, 0.9978, 0.9453], ["Al", 0.7325, 0.9919, 0.7001], ["O", 0.2746, 0.5546, 0.8686], ["N", 0.1242, 0.2228, 0.6749], ["O", 0.644, 0.1929, 0.9079], ["N", 0.7595, 0.2738, 0.818], ["N", 0.9415, 0.9334, 0.7651], ["Si", 0.1037, 0.9048, 0.8732], ["N", 0.6673, 0.3413, 0.7077], ["N", 0.4191, 0.9647, 0.6193], ["N", 0.3241, 0.534, 0.6727], ["O", 0.7042, 0.4018, 0.8631], ["O", 0.6391, 0.3574, 0.6178], ["Al", 0.4049, 0.0725, 0.6451], ["Si", 0.1912, 0.3447, 0.9049], ["Si", 0.4449, 0.3868, 0.9386], ["O", 0.6842, 0.8429, 0.7957], ["N", 0.1743, 0.8618, 0.9583], ["Si", 0.9374, 0.4389, 0.6566], ["O", 0.3062, 0.932, 0.7204], ["O", 0.8902, 0.5727, 0.8105], ["O", 0.3443, 0.3005, 0.7846], ["N", 0.8621, 0.6585, 0.9594], ["N", 0.5406, 0.2224, 0.665], ["Si", 0.867, 0.9141, 0.8481], ["O", 0.9186, 0.1435, 0.718], ["Al", 0.0589, 0.868, 0.7659], ["Al", 0.9515, 0.9982, 0.7305], ["N", 0.8524, 0.1515, 0.9598], ["N", 0.3491, 0.2077, 0.6291], ["Si", 0.3085, 0.1902, 0.7581], ["O", 0.3217, 0.6376, 0.9619], ["O", 0.0968, 0.5066, 0.6717], ["N", 0.2397, 0.7163, 0.9169], ["O", 0.0322, 0.9212, 0.7111], ["O", 0.3041, 0.3736, 0.8357], ["N", 0.8444, 0.2817, 0.6732], ["Al", 0.6631, 0.848, 0.7595], ["N", 0.503, 0.8962, 0.8824], ["N", 0.4779, 0.2604, 0.8285], ["Si", 0.1886, 0.408, 0.8508], ["Si", 0.6739, 0.2139, 0.6845], ["Al", 0.5221, 0.1978, 0.9368], ["Si", 0.221, 0.5459, 0.6979], ["Al", 0.9995, 0.8247, 0.9468], ["N", 0.4567, 0.223, 0.7411], ["Si", 0.3912, 0.0911, 0.8416], ["O", 0.1335, 0.423, 0.7213], ["N", 0.7105, 0.8394, 0.624], ["Al", 0.9838, 0.1008, 0.8917], ["O", 0.834, 0.6593, 0.6189], ["Al", 0.7373, 0.507, 0.6864], ["O", 0.192, 0.3574, 0.6225], ["Al", 0.2126, 0.5097, 0.642], ["Al", 0.1734, 0.2036, 0.6394], ["O", 0.1359, 0.4338, 0.9242], ["O", 0.0491, 0.7673, 0.853], ["Al", 0.9209, 0.2429, 0.8157], ["N", 0.0217, 0.4932, 0.9608], ["N", 0.9827, 0.9824, 0.9585], ["Si", 0.1822, 0.5896, 0.9411], ["Si", 0.5286, 0.3377, 0.641], ["N", 0.404, 0.3713, 0.699], ["Al", 0.8487, 0.4945, 0.9484], ["Si", 0.9714, 0.7294, 0.8221], ["O", 0.145, 0.2957, 0.9667], ["O", 0.6791, 0.3228, 0.9614], ["O", 0.3477, 0.394, 0.9139], ["N", 0.6698, 0.4558, 0.7688], ["Al", 0.9579, 0.2075, 0.6819], ["N", 0.0608, 0.7377, 0.7408], ["Si", 0.2348, 0.238, 0.7007], ["Al", 0.4133, 0.8949, 0.6966], ["Si", 0.8336, 0.0016, 0.6346], ["N", 0.9434, 0.2158, 0.7762], ["O", 0.8551, 0.4767, 0.9138], ["Si", 0.5964, 0.5498, 0.7751], ["Si", 0.7818, 0.1682, 0.7649], ["O", 0.8738, 0.7849, 0.6609], ["Al", 0.7019, 0.374, 0.898], ["N", 0.9987, 0.9724, 0.8707], ["O", 0.2809, 0.1179, 0.6916], ["Si", 0.519, 0.0419, 0.8938], ["N", 0.7949, 0.6441, 0.7129], ["Al", 0.6576, 0.7225, 0.8241], ["O", 0.6825, 0.8516, 0.9607], ["Al", 0.0623, 0.2775, 0.7439], ["Si", 0.9607, 0.7118, 0.6473], ["Si", 0.2853, 0.8181, 0.6351], ["O", 0.1069, 0.1835, 0.9198], ["O", 0.0059, 0.0523, 0.6243], ["N", 0.4034, 0.0226, 0.9204], ["N", 0.6017, 0.0417, 0.6958], ["Si", 0.4181, 0.3691, 0.8156], ["O", 0.237, 0.0257, 0.7705], ["Si", 0.2494, 0.8708, 0.9267], ["Al", 0.1591, 0.1524, 0.952], ["N", 0.3561, 0.219, 0.9566], ["Al", 0.5328, 0.6844, 0.9441], ["O", 0.0594, 0.7558, 0.684], ["N", 0.5931, 0.6565, 0.7515], ["O", 0.6668, 0.011, 0.7594], ["O", 0.8998, 0.0624, 0.8265], ["Al", 0.4658, 0.2454, 0.7022], ["N", 0.1142, 0.7867, 0.6269], ["O", 0.8142, 0.1244, 0.621], ["N", 0.5793, 0.506, 0.6553], ["N", 0.1009, 0.2825, 0.8758], ["N", 0.3169, 0.9108, 0.6669], ["N", 0.7585, 0.2991, 0.7587], ["O", 0.575, 0.6635, 0.6942], ["Al", 0.3739, 0.7075, 0.8914], ["O", 0.3063, 0.8058, 0.7672], ["N", 0.5103, 0.5243, 0.9602], ["N", 0.8711, 0.8089, 0.8213], ["N", 0.7524, 0.8778, 0.7235], ["N", 0.6994, 0.819, 0.8568], ["Si", 0.6432, 0.2809, 0.8404], ["N", 0.5169, 0.6959, 0.9088], ["O", 0.3777, 0.98, 0.8191], ["O", 0.5522, 0.3567, 0.9191], ["Al", 0.8743, 0.9487, 0.797], ["Al", 0.6457, 0.8549, 0.8906], ["N", 0.5475, 0.544, 0.8086], ["O", 0.1137, 0.8735, 0.9074], ["Al", 0.2826, 0.9102, 0.7903], ["Si", 0.4608, 0.5154, 0.6798], ["O", 0.0735, 0.3854, 0.8276], ["Si", 0.9699, 0.7462, 0.7125], ["O", 0.0005, 0.4497, 0.6248], ["O", 0.8365, 0.0275, 0.6689], ["Al", 0.197, 0.9336, 0.692], ["Si", 0.6826, 0.7021, 0.72], ["O", 0.2618, 0.0252, 0.8632], ["N", 0.3, 0.6771, 0.6248], ["Si", 0.2325, 0.7762, 0.7369], ["Al", 0.7889, 0.4171, 0.7912], ["O", 0.5332, 0.1291, 0.861], ["Si", 0.6342, 0.3279, 0.7443], ["N", 0.8701, 0.5406, 0.661]]}, "definitions": "The barrier for holes is the channel's valence edge less the insulator's, and that for electrons is the insulator's conduction edge less the channel's. By our own rule, the glass's valence edge passes over one filled level for every 20 anions, which in oxides usually puts it 0.2 to 0.7 eV under the highest, and with nitrogen can put it further. Its conduction edge passes over up to as many empty levels that are spread over fewer than ten atoms.", "run_times": ["r²SCAN and HSE06 on the channel's crystal (4 atoms): 11 s on 16 vCPUs (Intel Xeon).", "melt, quench and vibrations of the glass with PET-MAD, 6 runs (125 atoms): 3,149 to 3,242 s each on 4 vCPUs (AMD EPYC).", "r²SCAN relaxation of the glass in the DFT code, 6 runs (125 atoms): 119 to 479 s each on 16 vCPUs (AMD EPYC).", "levels of the glass in the DFT code, once with HSE06 and twice with dielectric-dependent PBE0, 6 runs (125 atoms): 176 to 347 s each on 16 vCPUs (AMD EPYC, Intel Xeon).", "melt and quench of the insulator on the channel with PET-MAD, 10 runs (314 atoms): 801 to 1,731 s each on 16 vCPUs (AMD EPYC, Intel Xeon).", "r²SCAN relaxation of the stack in the DFT code, 10 runs (404 atoms): 348 to 858 s each on 16 vCPUs (AMD EPYC)."]}